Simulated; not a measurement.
{"formula": "Rb2Hg2UBr6", "space_group": "C2/m", "property": "electric field gradients and quadrupole couplings", "method": {"name": "r²SCAN+rVV10", "program": "dft", "known_error": "In our tests on 74 crystals, none a known magnet or with a U, 83 quadrupole couplings lay typically 10% from the measured ones, but small ones can be far off, and in four salts with nearly degenerate d orbitals Fe's Mössbauer splittings were mostly 1.6 to 3 times too large."}, "notes": ["The gradients are for atoms at rest. Vzz is the tensor's principal value of largest size. A coupling is the size of eQVzz/h, for the isotope's tabulated quadrupole moment Q (Stone, IAEA, INDC(NDS)-0833, 2021). A site's number counts its element's sites in the structure's order. The gradients are calculated with harder PAW data than usual, which can change the gradients at elements other than Hg by about a tenth.", "Spin–orbit coupling is left out, which can move the gradients at and beside Hg and U. In our tests it moved some heavy elements' by next to nothing, and Bi's in Bi₂Se₃ by over half.", "The gradients are those of the magnetic state, whose order, uneven filling of the orbitals or slight distortion can give a site a gradient or an asymmetry that the structure's symmetry forbids. Where it makes a site's atoms differ, the largest is given. An NQR line leaves out the hyperfine field of that order, which would split it.", "The remaining notes are on the crystal's structure and ground state.", "A partly filled 5f shell has several states in r²SCAN, and a calculation can end in one that is up to 0.1 eV per atom above the lowest, with another gap and another ranking of the magnetic orders.", "The ground state's moments on uranium are the spins alone, without the orbital moments that spin–orbit coupling brings. The real moments on uranium, and their order, may be quite different, or they may vanish.", "r²SCAN puts the filled 5f levels of uranium too high and the empty ones too low, so the real gap may be much wider than r²SCAN's, as it was by 1.5 to 2 eV in our tests of three dioxides.", "With spin–orbit coupling a gap in r²SCAN+rVV10 is usually too narrow, so it needn't be nearer the real one than the gap without.", "r²SCAN+rVV10 can choose the wrong magnetic order, or give one to a crystal that really has none."], "caution": "The crystal's structure or ground state is in some doubt; see the notes after the results.", "structure": {"cell": {"a": 7.904, "b": 15.684, "c": 7.746, "beta": 119.18}, "sites": [["Rb", "4g", 0, 0.3222, 0], ["Hg", "4h", 0, 0.189, 0.5], ["U", "2a", 0, 0, 0], ["Br", "4i", 0.2005, 0, 0.7864], ["Br", "8j", 0.2486, 0.127, 0.2416]], "relaxed_in": "r²SCAN+rVV10", "starting_structure": "a calculated one from the Alexandria database"}, "values": {"sites": {"Rb": {"Vzz_1e21_V_per_m2": 1.85, "asymmetry": 0.38, "isotope": "87Rb", "quadrupole_coupling_size_MHz": 5.98, "highest_NQR_line_MHz": 3.06}, "U": {"Vzz_1e21_V_per_m2": null}, "Br1": {"Vzz_1e21_V_per_m2": 6.38, "asymmetry": 0.72, "isotope": "79Br", "quadrupole_coupling_size_MHz": 47.6, "highest_NQR_line_MHz": 25.8}, "Br2": {"Vzz_1e21_V_per_m2": 7.58, "asymmetry": 0.25, "isotope": "79Br", "quadrupole_coupling_size_MHz": 56.5, "highest_NQR_line_MHz": 28.6}}}, "ground_state": {"method": "r²SCAN+rVV10", "program": "dft", "energy_above_hull_meV_per_atom": 123, "magnetic_order": "antiferromagnetic", "kind_of_order_is_decided_in_this_method": false}, "notes_on_the_results": {"notes": ["In 10²¹ V/m², Vzz comes out as +14.5 (asymmetry 0.01) at U. That isn't given as a value, since the f shell may be partly filled, and this calculation can't be relied on for which of its orbitals are filled.", "The remaining notes are on the crystal's structure and ground state.", "The crystal's relaxation moved far from the starting structure.", "The crystal's strongest bonds, judged by their lengths, formed layers before its relaxation, and now form a three-dimensional network.", "The magnetic order is undecided, since the lowest states are too close to rank with confidence. The spins lie 7.7 Å or more apart and hardly couple, so they would be paramagnetic at all but the lowest temperatures."]}, "run_times": {"this_property": ["r²SCAN+rVV10 single point with electric field gradients (22 atoms, 48 k-points, spin-polarised, 800 eV cutoff): 29 min on 16 vCPUs (Intel Xeon)."]}}